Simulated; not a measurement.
{"formula": "HfS2", "space_group": "P6_3/mmc", "property": "effective masses", "method": {"name": "r²SCAN+rVV10 without spin–orbit coupling or phonons, as the bare bands' conductivity masses, averaged over each edge's carriers at 300 K", "program": "The DFT code and BoltzTraP2 26.3.1", "known_error": "In our tests against HSE06 with spin–orbit coupling, r²SCAN's mean masses were 8% off for the electrons of 12 semiconductors and 13% off for the holes of nine, which were mostly too light."}, "notes": ["A carrier's mass is the harmonic mean over directions.", "The distance to the next band is the least at one k-point, among the states within 0.1 eV of the edge.", "Coordinates of k are in the reciprocal axes of the conventional cell.", "The remaining notes are on the crystal's structure and ground state.", "The gap in r²SCAN+rVV10 is typically 20 to 30% too narrow, by our tests."], "caution": "The crystal's structure or ground state is in some doubt; see the notes after the results.", "values": {"electron_mass_mₑ": 0.53, "electron_masses_by_direction_mₑ": {"in the ab plane": 0.45, "along c": 0.87}, "electron_density_of_states_mass_mₑ": 1.5, "effective_density_of_conduction_states_at_300_K_per_cm3": 4.7e+19, "conduction_bottom_at": "M", "distance_to_the_next_conduction_band_eV": 0.22, "hole_mass_mₑ": 0.71, "hole_masses_by_direction_mₑ": {"in the ab plane": 1.2, "along c": 0.39}, "hole_density_of_states_mass_mₑ": 3.4, "effective_density_of_valence_states_at_300_K_per_cm3": 1.6e+20, "valence_top_at": "near k = (0.1, 0.1, 0)", "distance_to_the_next_valence_band_eV": 0.0}, "structure": {"cell": {"a": 3.63, "c": 12.9}, "sites": [["Hf", "2a", 0, 0, 0], ["S", "4f", "1/3", "2/3", 0.1114]], "relaxed_in": "r²SCAN+rVV10", "starting_structure": "a calculated one from the Alexandria database"}, "ground_state": {"method": "r²SCAN+rVV10", "program": "dft", "energy_above_hull_meV_per_atom": 26, "magnetic_order": "none"}, "notes_on_the_results": {"notes": ["The remaining notes are on the crystal's structure and ground state.", "The crystal lies 26 meV per atom above another structure of this formula, in space group P-3m1."]}, "run_times": {"this_property": ["r²SCAN+rVV10 single point with band energies, 2 runs (6 atoms, 98 k-points): 4 s (bands at 57 k-points) and 5 s (bands at 1 k-point) on 4 vCPUs (AMD EPYC).", "r²SCAN+rVV10 single point with band energies, 4 runs (6 atoms, 98 k-points): from 5 s to 9 s (both of those: bands at 320 k-points) on 16 vCPUs (AMD EPYC), summing to 28 s.", "BoltzTraP2, band interpolation and Boltzmann transport (6 atoms, 7 bands, 465 irreducible k-points): 13 s on 4 vCPUs (AMD EPYC).", "Together these used 8.9 vCPU-minutes."]}}